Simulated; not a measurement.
{"formula": "Y2NiP", "space_group": "Amm2", "property": "optical response and colour of a metal", "method": {"name": "r²SCAN", "program": "dft", "known_error": "In our tests on 21 metals, its reflectance near 633 nm missed the measured one by 4 percentage points in the median, but by 19 to 28 in copper, TiN and AuAl₂, and in an earlier test by 38 in VN."}, "notes": ["The spectrum is that of independent particles, without local fields or spin–orbit coupling. The free electrons' damping isn't calculated, but taken as 0.1 eV. The transitions between bands are smeared by 0.1 eV, and their lifetimes, which would smooth peaks and dips, are left out.", "A reflectance is a flat surface's at normal incidence, and the colour is that of its mirror reflection in daylight. They and ε are means over polarisations. The film is free-standing and has that mean ε, and the sunlight is AM1.5G. The sphere is far smaller than the wavelength, and a value for a range is a mean over photon energy.", "These are the figures of the magnetic order that is given, and can change much with that order. The plasma energy and colour can be far off if the moments are false.", "The lowest plasmon is taken as the first energy at which ε₁ rises through zero with an ε₂ under 2, or under 5 if that zero is sharp. The strongest peak of energy loss can lie far higher. Over 8 eV ε₁ often grazes zero, so the plasmon can be many eV wide, and another zero could have counted. Its energy hasn't been tested against measurement."], "caution": "The crystal's structure or ground state is in some doubt; see the notes after the results.", "values": {"unscreened_plasma_energy_of_free_electrons_eV": 2.82, "least_unscreened_plasma_energy_over_polarisations_eV": 1.94, "polarisation_of_plasmon_and_onset": "along b", "lowest_plasmon_eV": 14.97, "interband_onset_eV": null, "reflectance_percent": {"450 nm": 45, "550 nm": 48, "633 nm": 46, "650 nm": 45}, "permittivity_at_633_nm": {"ε1": 5.5, "ε2": 16}, "interband_ε2": {"0.5 eV": 17, "0.75 eV": 20, "1 eV": 22, "1.25 eV": 16, "1.5 eV": 20, "2 eV": 16, "3 eV": 8.5, "5 eV": 8.4}, "colour_CIELAB": {"L*": 75, "a*": -2, "b*": 4, "C*": 4}, "sunlight_absorbed_by_an_opaque_piece_percent": 53, "daylight_through_a_10_nm_film_percent": 28, "width_of_hyperbolic_range_eV": 0.0, "absorption_of_a_small_sphere_in_water_um2_per_um3": {"400 to 700 nm": 19, "700 to 1350 nm": 6.1}, "mean_interband_ε2_from_800_to_2500_nm": 19}, "structure": {"cell": {"a": 3.977, "b": 3.908, "c": 10.457}, "sites": [["Y", "2a", 0, 0, 0], ["Y", "2b", 0.5, 0, 0.2785], ["Ni", "2a", 0, 0, 0.7095], ["P", "2b", 0.5, 0, 0.5694]], "relaxed_in": "r²SCAN", "starting_structure": "a calculated one from the Alexandria database"}, "ground_state": {"method": "r²SCAN", "program": "dft", "energy_above_hull_meV_per_atom": 67, "magnetic_order": "ferromagnetic", "kind_of_order_is_decided_in_this_method": false}, "notes_on_the_results": {"notes": ["The free electrons' plasma energy is 2.82 eV (2.4 along a, 3.8 along b and 1.9 along c). The plasmon is given for light polarised along b, where the crystal conducts best. That polarisation's ε₁ first rises through zero at 1.04 eV, but with an ε₂ of 8.7 that is too damped to count as a plasmon. The lowest zero that is sharp, or has little loss, is the plasmon at 14.97 eV.", "Up to 8 eV, the mean ε₂ of the transitions between bands has local peaks of 23 at 0.9 eV, 21 at 1.5 eV and 9.1 at 5.4 eV. For light polarised along b, the ε₂ of the transitions between bands is already over 1 at 0.3 eV, the lowest energy that is looked at, so no onset is given. A clear window, in which it stays under 1 just above the plasmon, is looked for only where the plasmon lies under 5 eV.", "At 633 nm, depending on the polarisation, it reflects 50% along a, 42% along b and 46% along c, a contrast of 8 points.", "The absorption of a small sphere of it in water has no strong, clear peak between 0.5 and 5 eV, but rises to 44 μm² per μm³ by 5 eV. The sphere's plasmon needs ε₁ near −3.5 and a small ε₂.", "From 6.31 eV to 7.17 eV, ε₁ is negative for one polarisation and positive for another, and that is the widest of several such stretches. But to count as hyperbolic it has to be larger in size than ε₂ in both, and no such range is 0.05 eV wide. Within that stretch it comes nearest at 6.52 eV, where ε is −0.53 + 6.7i along a, −1.4 + 6.8i along b and 0.71 + 5.9i along c.", "The remaining notes are on the crystal's structure and ground state.", "DFT often gives a metal weak moments that the real one lacks, so this one's may not be real."]}, "run_times": {"this_property": ["r²SCAN single point with independent-particle optics (4 atoms, 2,646 k-points, 1,323-point k-mesh for the optics, 62 bands, k·p interpolation between the k-points, spin-polarised): 78 s on 16 vCPUs (AMD EPYC)."]}}